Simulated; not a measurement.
{"formula": "CaLaPd2Al4", "space_group": "Amm2", "property": "Bader charges", "method": {"name": "r²SCAN, with Bader's analysis of the density", "program": "our DFT code", "known_error": "In our tests on over 100 crystals, our DFT code's and VASP's mean charges of an element differed by 0.01 e in the median, and by about 0.3 e at most, in perchlorates, where our DFT code's match a calculation with all the electrons."}, "notes": ["Sites are numbered by element in the order of the structure's list, and are given only where an element's atoms differ by 0.05 e or more.", "A Bader charge is not an oxidation state: in a salt it's usually smaller, and in an alloy it also counts how the atoms share the space.", "Our own script averages the atoms' charges, and gives any maximum of the density on a bond between two like atoms of a non-metal or metalloid to those atoms.", "Electrons between the atoms, as in an electride, count as an atom's unless the density has a maximum there."], "values": {"mean_charges_e": {"Ca": 1.37, "La": 1.4, "Pd": -3.08, "Al": 0.85}, "charges_of_unlike_sites_e": {"Pd1": -3.18, "Pd2": -2.99, "Al1": 0.89, "Al2": 0.8}, "mean_basin_volumes_Å3": {"Ca": 14.8, "La": 23.7, "Pd": 32.6, "Al": 15.9}}, "structure": {"cell": {"a": 7.231, "b": 4.236, "c": 10.919}, "sites": [["Ca", "2a", 0, 0, 0], ["La", "2b", 0.5, 0, 0.1093], ["Pd", "2a", 0, 0, 0.2718], ["Pd", "2b", 0.5, 0, 0.8352], ["Al", "4c", 0.1898, 0, 0.7243], ["Al", "4c", 0.3053, 0, 0.3884]], "relaxed_in": "r²SCAN", "starting_structure": "a calculated one from the Open Quantum Materials Database"}, "ground_state": {"method": "r²SCAN", "program": "our DFT code", "energy_above_hull_meV_per_atom": 19, "magnetic_order": "none"}, "run_times": {"this_property": ["Our DFT code, r²SCAN single point with Bader charges (8 atoms, 540 k-points): 34 s on 4 vCPUs (AMD EPYC)."]}}